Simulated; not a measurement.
{"material": "amorphous As₅Se₈₆Te₉", "nominal_atomic_percent": {"As": 5.0, "Se": 86.0, "Te": 9.0}, "how_its_cells_were_made": "A learned potential (a NEP) cooled 6 melts of about 100 atoms (starting temperature 1200 K) at 0.7 K/ps, under 0.3 GPa, and another, PET-MAD, annealed them. VASP, in r²SCAN+rVV10 without spin, then relaxed each glass's atoms and volume at 0 K. The melts were cooled under a load, which was chosen to bring six trial glasses near their measured densities. So fast a quench leaves more disorder than a real glass has, and the composition may really crystallise or unmix.", "cell": "Number 2 of 6. One cell's values scatter about the glass's.", "atoms_in_the_cell": {"As": 6, "Se": 87, "Te": 9}, "structure": {"method": "A learned potential's quench, last relaxed in r²SCAN+rVV10 by our DFT code.", "cubic_cell_side_angstrom": 14.732, "positions_angstrom": {"As": [[11.11, 2.34, 3.64], [9.73, 3.68, 9.01], [1.19, 11.15, 1.33], [3.59, 3.35, 4.75], [2.63, 2.91, 13.41], [11.59, 4.14, 12.2]], "Se": [[7.35, 13.5, 13.2], [1.06, 9.1, 14.67], [1.38, 1.45, 0.25], [1.27, 2.3, 11.53], [1.41, 6.8, 10.02], [14.11, 10.82, 2.92], [11.9, 14.33, 7.04], [0.31, 12.87, 14.63], [6.73, 3.82, 7.52], [11.13, 8.87, 0.79], [8.32, 11.47, 12.39], [9.07, 5.55, 10.37], [14.51, 12.76, 4.23], [6.95, 10.83, 10.58], [2.71, 5.8, 2.72], [9.5, 2.25, 5.44], [3.9, 12.47, 0.19], [12.4, 8.78, 10.81], [7.37, 8.19, 7.95], [10.38, 7.46, 13.74], [4.01, 0.39, 10.23], [8.93, 12.8, 7.94], [4.16, 11.26, 6.21], [8.43, 11.69, 4.18], [11.47, 12.2, 13.36], [2.12, 3.23, 8.02], [5.07, 11.21, 4.08], [1.72, 5.09, 13.74], [8.54, 6.67, 2.15], [13.0, 7.72, 1.6], [1.79, 6.04, 6.15], [10.83, 5.83, 4.7], [0.16, 8.5, 8.69], [12.73, 12.96, 0.4], [3.46, 7.5, 6.96], [6.91, 4.16, 3.83], [3.54, 1.91, 6.7], [5.01, 7.7, 5.19], [4.72, 3.66, 10.77], [9.79, 2.93, 1.74], [10.96, 1.22, 13.97], [5.53, 2.29, 3.78], [5.67, 9.61, 14.55], [10.22, 8.71, 11.83], [3.6, 13.49, 8.56], [1.5, 14.04, 7.67], [14.69, 2.5, 7.41], [0.46, 7.48, 4.71], [6.87, 12.66, 9.15], [2.6, 10.84, 11.75], [2.16, 8.1, 3.21], [11.98, 11.0, 9.95], [8.37, 13.45, 5.77], [5.01, 4.95, 8.92], [3.63, 14.03, 1.95], [10.61, 14.3, 12.38], [6.91, 6.71, 6.1], [11.37, 1.92, 6.81], [7.5, 10.09, 1.13], [11.87, 3.1, 10.07], [7.47, 8.6, 2.98], [6.87, 5.15, 1.61], [12.89, 2.5, 13.44], [13.7, 14.69, 10.25], [8.63, 1.86, 10.16], [13.63, 14.56, 3.04], [10.64, 11.44, 3.43], [11.15, 9.33, 4.45], [1.82, 1.9, 3.93], [11.28, 14.67, 3.52], [5.4, 13.44, 3.38], [0.82, 2.85, 2.01], [6.59, 8.11, 12.89], [0.04, 12.9, 9.14], [2.11, 0.13, 11.68], [6.23, 1.93, 0.5], [3.67, 9.22, 10.38], [1.89, 10.61, 5.79], [11.54, 14.25, 9.35], [1.4, 10.4, 8.1], [0.61, 9.87, 12.51], [14.42, 5.26, 9.99], [13.25, 5.91, 12.01], [10.3, 9.72, 6.57], [6.3, 4.41, 12.46], [5.03, 13.47, 13.08], [7.21, 2.36, 13.04]], "Te": [[12.5, 10.75, 7.5], [14.25, 4.0, 5.39], [12.61, 5.9, 6.57], [12.15, 5.5, 2.55], [6.78, 1.49, 8.41], [4.33, 7.42, 12.05], [9.63, 7.26, 8.54], [3.78, 5.64, 0.49], [8.25, 0.85, 1.51]]}}, "density": {"method": "The volume that VASP's r²SCAN+rVV10 gave after the learned potential's quench.", "known_error": "It was about 4% under the measured density in 32 chalcogenide glasses and films.", "g_per_cm3": 4.4}, "thermal_conductivity": {"method": "Calculated by the harmonic theory of Allen and Feldman, in r²SCAN+rVV10 without spin, by our plane-wave PAW DFT code. That relaxed the cell's atoms again at its volume, to 0.003 eV/Å, and found its force constants by perturbation theory, at 300 eV and Γ. They were interpolated to 4×4×4 wavevectors, with the long-ranged forces of the Born charges. A mode's diffusivity sums its couplings to the others by the heat flux, and we gave that sum's delta function a Gaussian's standard deviation of 0.31 meV, which is four spacings of the lower half of the modes. The modes have Bose–Einstein statistics, and the structure is frozen at every temperature. Anharmonicity, the long free paths of sound waves, any electrons' heat and a film's interfaces are left out.", "known_error": "It usually reads low, and it failed its check on changes. For about 35 chalcogenide glasses and films at room temperature, it gave a median of about 0.75 of the measured value, and 0.6 to 1.15 for eight in ten. Most bulk selenides read about 0.7, as did Ge₂Sb₂Te₅, the best-measured film, while one laboratory's films and two Te-rich glasses mostly read high. It followed the changes among bulk Ge–Ga–Se glasses, but among like tellurides it did worse than assuming none. Other temperatures are unchecked, and many such glasses soften or crystallise below 600 K.", "at_300_k_w_per_m_k": 0.131, "along_x_y_and_z_at_300_k_w_per_m_k": [0.129, 0.121, 0.144], "by_temperature_w_per_m_k": {"100 K": 0.123, "150 K": 0.128, "200 K": 0.13, "250 K": 0.131, "300 K": 0.131, "400 K": 0.132, "500 K": 0.132, "600 K": 0.132}}, "dielectric_response": {"method": "Perturbation theory in r²SCAN+rVV10 by our DFT code, on one shifted k-point, with the ions' part from the harmonic modes at Γ. One soft mode can dominate that part in a cell.", "known_error": "These weren't checked against measurements, and defect levels in a quenched cell's gap can inflate them. In 99 chalcogenide cells the electronic constant was a median 6% above that of a method in VASP, and the static one 9%.", "electronic_dielectric_constant": 8.04, "static_dielectric_constant": 10.1, "mean_born_charges_e": {"As": 1.66, "Se": -0.17, "Te": 0.5}}, "run_times": ["r²SCAN+rVV10 relaxation, perturbation theory with a field and Allen–Feldman sums in our DFT code (102 atoms): 2,808 s on 16 vCPUs (AMD EPYC)."]}